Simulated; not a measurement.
{"formula": "Cs2NaLi2I5", "space_group": "C2/m", "property": "lattice thermal conductivity", "of": {"temperature_K": 300}, "method": {"name": "the phonons' Boltzmann equation with three-phonon, four-phonon and isotope scattering, and wave-like tunnelling between branches, on forces from r²SCAN+rVV10", "program": "The DFT code, phono3py 4.13 and FourPhonon 1.3, with our own scripts for the force constants", "known_error": "In our tests near 300 K, some in PBEsol, crystals that were too anharmonic for this method or had imaginary modes came out at 0.3 to 4 times the measured value."}, "notes": ["The crystal is taken as perfectly ordered, and any mixing of its elements on one kind of site, as in a solid solution, would usually lower the conductivity, and greatly if their masses differ widely.", "An element's sites are numbered in the order in which the structure lists them.", "Wavevectors q are in the reciprocal axes of the conventional cell.", "The values leave out spin–orbit coupling.", "The remaining notes are on the crystal's structure and ground state.", "The gap of a halide in r²SCAN+rVV10 is typically 25 to 35% too narrow, by our tests.", "With spin–orbit coupling a gap in r²SCAN+rVV10 is usually too narrow, so it needn't be nearer the real one than the gap without."], "caution": "Some of these results are doubtful; see the notes after them.", "structure": {"cell": {"a": 16.602, "b": 4.737, "c": 11.039, "beta": 116.12}, "sites": [["Cs", "4i", 0.185, 0, 0.7231], ["Na", "2a", 0, 0, 0], ["Li", "4i", 0.4487, 0, 0.7031], ["I", "2d", 0, 0.5, 0.5], ["I", "4i", 0.1438, 0, 0.3174], ["I", "4i", 0.3929, 0, 0.0653]], "relaxed_in": "r²SCAN+rVV10", "starting_structure": "a calculated one, made by putting other elements into a structure from the Materials Project or the Crystallography Open Database and relaxing it with the learned potential PET-OMat"}, "values": {"conductivity_W_per_m_K": null}, "ground_state": {"method": "r²SCAN+rVV10", "program": "dft", "energy_above_hull_meV_per_atom": 0, "magnetic_order": "none"}, "notes_on_the_results": {"notes": ["The conductivity isn't settled, since in displacements as large as thermal motion's at 300 K the cubic forces are 33.3% of the harmonic ones, and we trust force constants of the lattice at rest only up to 30%. Its phonons' widths are on average 5.3% of their frequencies. The fitted force constants give no imaginary phonon.", "The solution itself came to 0.53 W/(m K), as a mean over directions. That and the figures below may be far off, and count as no values. In our tests, crystals that were too anharmonic mostly came out at 0.4 to 0.9 times their measured conductivities, but CuI at 4 times. The force constants were fitted to the forces in 142 randomly displaced supercells, with Born charges found by perturbation theory with r²SCAN.", "By direction, the solution came to 0.52 W/(m K) along a, 0.61 along b and 0.44 along c, and its principal values are 0.44, 0.53 and 0.61. The lowest lies 4° from c.", "The heat capacity is 1.02 MJ/(m³ K). In displacements as large as classical thermal motion's, the cubic forces are 33% of the harmonic ones. The strongest bonds set that figure, which says little of a loosely held atom. Over all the modes, most of which carry little heat, the phonons' widths are on average 5.3% of their frequencies, and would be 2.6% without four-phonon scattering. Four-phonon collisions make 22% of the scattering of those that carry the heat.", "Half of the heat is carried by phonons below 26 cm⁻¹, and nine tenths below 59, in a spectrum that reaches 315 and whose widest gap runs from 147 to 259. Half is carried by free paths of over 5.9 nm, in modes that hold 2.8% of the heat capacity. Half is carried by phonons that are faster than 1.1 km/s, and half by those that live longer than 5.5 ps. These medians follow whichever modes still carry the heat, so more scattering can raise them.", "By frequency, in steps of 10 cm⁻¹ from zero, the shares of the heat are 11, 26, 20, 15, 9, 10 and 5%, with 4% above 70. By branch, counted from the lowest at each wavevector, the first 6 carry 23, 19, 19, 6, 5 and 2%, and the other 24 together 26%.", "These are the 8 modes with the largest shares of the heat on this mesh of 1,050 wavevectors, each with its number of equivalent wavevectors, its frequency, speed and lifetime, and their joint share: branch 1 at q = (1/5, 1/15, 0), ×4, 7 cm⁻¹, 1.2 km/s, 82 ps, 1.7%; branch 3 at q = (0, 1/15, 0), ×2, 11 cm⁻¹, 2.3 km/s, 31 ps, 1.6%; branch 3 at q = (1/5, 0, 0), ×2, 10 cm⁻¹, 2.3 km/s, 36 ps, 1.6%; branch 3 at q = (1/5, 0, −1/7), ×2, 12 cm⁻¹, 2.3 km/s, 34 ps, 1.6%; branch 1 at q = (1/5, 1/15, −1/7), ×4, 7 cm⁻¹, 1.1 km/s, 74 ps, 1.5%; branch 3 at q = (0, 1/15, 1/7), ×4, 16 cm⁻¹, 2.2 km/s, 14 ps, 1.1%; branch 2 at q = (0, 0, 1/7), ×2, 7 cm⁻¹, 1.4 km/s, 60 ps, 1.1%; branch 3 at q = (1/5, 1/15, 0), ×4, 17 cm⁻¹, 2.5 km/s, 11 ps, 1.0%. The modes nearest Γ also stand for the longer waves that the mesh misses, so their shares, and those of the lowest frequencies, depend on the mesh. The four-phonon rates are sampled at random, so the lifetime and share of a mode that is scattered mostly that way can be far off.", "It would be 30% higher without four-phonon scattering, the same with one isotope of each element, and 1% lower by relaxation times, which treat every collision as resisting the flow. Tunnelling between modes gives 20% of it, or 0.10 W/(m K), which is left out of the shares of the heat above. Our own correction for the longest sound waves, which phono3py's mesh samples poorly, gives 7% of the conductivity. In grains of 100 nm, whose walls scatter every phonon, it is 0.47 W/(m K), or 89% as much. That includes 0.10 W/(m K) of tunnelling, which was calculated again with the walls' scattering added to the modes' widths. Of the heat in those grains, tunnelling aside, half is carried below 30 cm⁻¹ and nine tenths below 61, and the lowest three branches carry 56%. With tunnelling, the conductivity within such a grain is 0.46 W/(m K) along a, 0.54 along b and 0.39 along c. Tunnelling isn't calculated again for the mean values without four-phonon scattering and with one isotope of each element, but is held at 0.10 W/(m K).", "By the fitted force constants, the lowest optical mode at Γ is 34 cm⁻¹, with 77% of its kinetic energy on I (36% on I2 and 22% on I1) and 21% on Cs; and the lowest mode of the waves that double the cell, at q = (0, 0, 1/2), is 20 cm⁻¹, moving the atoms mostly along b, with 57% of its kinetic energy on I (26% on I1 and 24% on I2) and 42% on Cs. Under 40 cm⁻¹ the fit can be off by tens of cm⁻¹, and can hide a weak instability. A mode can be low because its atoms are heavy, so these shares needn't show which atom is held most loosely.", "At 300 K its phonons are strongly damped. Heat then also shifts their frequencies, which is left out, and can change the value by a third or more.", "A separate calculation of its harmonic spectrum, by frozen waves, found no imaginary mode at its own wavevectors."]}, "run_times": {"this_property": ["Drawing of randomly displaced supercells: 1 s on 4 vCPUs (AMD EPYC).", "r²SCAN+rVV10 single point, 120 runs: from 6 s (50 atoms, 2 k-points) to 40 s (40 atoms, 4 k-points) on 16 vCPUs, summing to 31 min.", "r²SCAN+rVV10 single point, 26 runs: from 11 s (30 atoms, 2 k-points) to 24 s (40 atoms, 2 k-points) on 4 vCPUs (Intel Xeon), summing to 7.3 min.", "r²SCAN DFPT permittivity and Born charges with their ground state (10 atoms, 30 k-points, further k-points of its own for the field's response): 16 s on 16 vCPUs (Intel Xeon).", "phono3py and FourPhonon, phonon Boltzmann transport with three-phonon scattering and randomly sampled four-phonon processes, after a fit of force constants to given forces (10 atoms, 1,050 three-phonon q-points): 5.7 min on 16 vCPUs (AMD EPYC).", "Together these used 10 vCPU-hours."]}}